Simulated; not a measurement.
{"formula": "Pd5CdP", "space_group": "P4/mmm", "property": "orbital make-up of the electronic states", "method": {"name": "r²SCAN, with Löwdin's projections of the states", "program": "our DFT code", "known_error": "In our tests on 61 crystals, our DFT code and VASP agreed within 0.05 eV on a centre and 1 point on a share nine times in ten, but another choice of orbitals often changes a share by 10 to 60% of itself, and typically moves a centre by 0.1 eV, or by 0.3 for an early metal's d and 0.7 for a metal's p."}, "notes": ["Our DFT code projects the states on free atoms' orbitals, made orthogonal by Löwdin's method, and our own script averages over energy, so counts and shares are approximate.", "A shell's centre is the mean energy of the middle 80% of its filled states, over all its element's atoms, and its marks are the means around their 10% and 90% points. Its count includes its share of the bonds, so a formally empty shell has one too.", "In our tests against measurement (in arXiv:1505.05245 and arXiv:2007.11150), r²SCAN put the d states of Zn and Cd 1.6 to 3.2 eV too high.", "Energies are from the Fermi level, and states are counted down to −12 eV, or −17 for Cd 4d and P 3p. A shell may have gaps between its marks, so its centre is a mean and needn't be a level. Weight in a distant band can pull a mark far out, and the centre too.", "Densities of states are of both spins, and are converged to about 5%, except beside narrow peaks and in dips. Those at the Fermi level are averaged over about 0.1 eV, so beside a steep edge they take in its tail.", "The rest of the states lies in shells that aren't named, such as most elements' outer s, or in no orbital, as between the atoms. Most metals' empty p shells aren't projected on, so their neighbours' counts and shares take in part of that weight."], "values": {"filled_shells": {"Pd 4d": {"electrons_per_atom": 9.3, "centre_eV": -2.73, "lower_mark_eV": -4.9, "upper_mark_eV": -1.0}, "Cd 4d": {"electrons_per_atom": 10.0, "centre_eV": -8.52, "lower_mark_eV": -8.6, "upper_mark_eV": -8.0}, "P 3p": {"electrons_per_atom": 3.4, "centre_eV": -5.2, "lower_mark_eV": -6.6, "upper_mark_eV": -0.9}}, "states_at_the_fermi_level_per_eV_per_atom": 0.3, "mean_states_per_eV_per_atom_in_ranges_from_the_fermi_level": {"−1.5 to 0 eV": 0.99, "−0.3 to 0 eV": 0.42, "0 to 0.3 eV": 0.24, "0 to 1.5 eV": 0.26}, "shares_at_the_fermi_level_percent": {"Pd 4d": 47, "P 3p": 19, "Cd 4d": 1, "the rest": 34}, "states_at_the_fermi_level_per_eV_per_atom_of_its_element": {"Pd 4d": 0.2, "Cd 4d": 0.017, "P 3p": 0.39}}, "structure": {"cell": {"a": 3.936, "c": 6.996}, "sites": [["Pd", "1a", 0, 0, 0], ["Pd", "4i", 0, 0.5, 0.3006], ["Cd", "1c", 0.5, 0.5, 0], ["P", "1b", 0, 0, 0.5]], "relaxed_in": "r²SCAN", "starting_structure": "a calculated one from the Materials Project"}, "ground_state": {"method": "r²SCAN", "program": "our DFT code", "energy_above_hull_meV_per_atom": 0, "magnetic_order": "none"}, "notes_on_the_results": {"notes": ["Within 1.5 eV of the Fermi level the density of states, per eV and atom and averaged over about 0.1 eV, is highest (2.25) at the lower end of that range. Within 1.5 eV of the Fermi level it is lowest (0.19) at +0.40 eV."]}, "run_times": {"this_property": ["Our DFT code, r²SCAN single point with density of states (7 atoms, 405 k-points, 2,890-point k-mesh for the density of states): 28 s on 4 vCPUs (AMD EPYC)."]}}